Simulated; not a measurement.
{"series": "Permittivity and gap: a (hkl) superlattice of rock-salt MgO and BeO, with 2 and 1 planes of cations in turn, stress-free", "what_changes": "the layers' plane", "about": "These values are gathered from the members' own records, and the series may have further members that aren't given here. A pair of members is compared in the methods that have both. The methods disagree on it if two put it in opposite orders, each by more than any stated margin, and it's otherwise too close to tell if one is within that margin. Signs are counted likewise. A percentage is null where the mean size is within the margin. Agreement between methods doesn't show that they're right.", "quantities": [{"quantity": "1000 over the static permittivity normal to the layers", "methods_and_checks": ["DFT in VASP at 0 K, in small ordered cells, from structures that the learned potential PET-MAD proposed. Each functional has its own relaxations. Of the checks against measurements that bear on such cells, r²SCAN+rVV10 passed 2 and missed none, as the members' records say. None was of a superlattice. Measured films of about Mg₁₃Be₃O₁₆ have a permittivity of 18 (Lee and others), nearly twice MgO's, which this method misses: r²SCAN+rVV10 gives about 9.6, against MgO's 9.5."], "members": [{"member": "(001)", "note": "By formal charges, its ions' shifts give a polarisation in µC/cm² of 82.7 in r²SCAN+rVV10, 82 in PBEsol and 39.1 in the LDA. The rock-salt cell ends in another form in the LDA than in r²SCAN+rVV10 and PBEsol, so their values are for different structures, in which some distances differ by about 0.9 Å or more, even at one volume. Its own record lists a doubt.", "r²SCAN+rVV10": 113.1, "PBEsol": 108.9, "LDA": 29.6}, {"member": "(110)", "r²SCAN+rVV10": 133.6, "PBEsol": 127.7, "LDA": 131.7}, {"member": "(111)", "note": "By formal charges, its ions' shifts give a polarisation in µC/cm² of 45.9 in r²SCAN+rVV10, 45.9 in PBEsol and 45.1 in the LDA. Its own record lists a doubt.", "r²SCAN+rVV10": 106.9, "PBEsol": 101.8, "LDA": 102.7}], "agreement": {"margin": 0.9, "all methods": {"on_each_member's_sign": {"agree": 3, "disagree": 0}, "on_each_pair's_order": {"agree": 2, "disagree": 1}}, "PBEsol against r²SCAN+rVV10": {"on_each_member's_sign": {"agree": 3, "disagree": 0}, "on_each_pair's_order": {"agree": 3, "disagree": 0}, "mean_difference": -5.07, "mean_absolute_difference_as_percent_of_the_mean_size": 4.3, "mean_absolute_difference_in_changes_between_members_as_percent_of_their_mean_size": 6.4}, "LDA against r²SCAN+rVV10": {"on_each_member's_sign": {"agree": 3, "disagree": 0}, "on_each_pair's_order": {"agree": 2, "disagree": 1}, "mean_difference": -29.9, "mean_absolute_difference_as_percent_of_the_mean_size": 25.3, "mean_absolute_difference_in_changes_between_members_as_percent_of_their_mean_size": 305.6}}}, {"quantity": "1000 over the mean static permittivity", "methods_and_checks": ["DFT in VASP at 0 K, in small ordered cells, from structures that the learned potential PET-MAD proposed. Each functional has its own relaxations. Of the checks against measurements that bear on such cells, r²SCAN+rVV10 passed 2 and missed none, as the members' records say. None was of a superlattice. Measured films of about Mg₁₃Be₃O₁₆ have a permittivity of 18 (Lee and others), nearly twice MgO's, which this method misses: r²SCAN+rVV10 gives about 9.6, against MgO's 9.5."], "members": [{"member": "(001)", "note": "By formal charges, its ions' shifts give a polarisation in µC/cm² of 82.7 in r²SCAN+rVV10, 82 in PBEsol and 39.1 in the LDA. The rock-salt cell ends in another form in the LDA than in r²SCAN+rVV10 and PBEsol, so their values are for different structures, in which some distances differ by about 0.9 Å or more, even at one volume. Its own record lists a doubt.", "r²SCAN+rVV10": 119.4, "PBEsol": 114.0, "LDA": 54.9}, {"member": "(110)", "r²SCAN+rVV10": 112.8, "PBEsol": 106.3, "LDA": 111.0}, {"member": "(111)", "note": "By formal charges, its ions' shifts give a polarisation in µC/cm² of 45.9 in r²SCAN+rVV10, 45.9 in PBEsol and 45.1 in the LDA. Its own record lists a doubt.", "r²SCAN+rVV10": 110.7, "PBEsol": 106.6, "LDA": 108.8}], "agreement": {"margin": 0.8, "all methods": {"on_each_member's_sign": {"agree": 3, "disagree": 0}, "on_each_pair's_order": {"agree": 0, "disagree": 2, "too_close_to_tell": 1}}, "PBEsol against r²SCAN+rVV10": {"on_each_member's_sign": {"agree": 3, "disagree": 0}, "on_each_pair's_order": {"agree": 2, "disagree": 0, "too_close_to_tell": 1}, "mean_difference": -5.33, "mean_absolute_difference_as_percent_of_the_mean_size": 4.7, "mean_absolute_difference_in_changes_between_members_as_percent_of_their_mean_size": 27.6}, "LDA against r²SCAN+rVV10": {"on_each_member's_sign": {"agree": 3, "disagree": 0}, "on_each_pair's_order": {"agree": 1, "disagree": 2}, "mean_difference": -22.7, "mean_absolute_difference_as_percent_of_the_mean_size": 19.9, "mean_absolute_difference_in_changes_between_members_as_percent_of_their_mean_size": 720.7}}}, {"quantity": "the permittivity between fields of ±1 MV/cm normal to the layers", "methods_and_checks": ["DFT in VASP at 0 K, in small ordered cells, from structures that the learned potential PET-MAD proposed. Each functional has its own relaxations. For such cells it has no check against measurements."], "members": [{"member": "(001)", "note": "The rock-salt cell ends in another form in the LDA than in r²SCAN+rVV10 and PBEsol, so their values are for different structures, in which some distances differ by about 0.9 Å or more, even at one volume. Its own record lists a doubt.", "r²SCAN+rVV10": 8.84, "PBEsol": 9.17, "LDA": 33.2}, {"member": "(110)", "r²SCAN+rVV10": 7.48, "PBEsol": 7.84, "LDA": 7.6}, {"member": "(111)", "note": "Its own record lists a doubt.", "r²SCAN+rVV10": 9.35, "PBEsol": 9.83, "LDA": 9.74}], "agreement": {"margin": 0.3, "all methods": {"on_each_member's_sign": {"agree": 3, "disagree": 0}, "on_each_pair's_order": {"agree": 2, "disagree": 1}}, "PBEsol against r²SCAN+rVV10": {"on_each_member's_sign": {"agree": 3, "disagree": 0}, "on_each_pair's_order": {"agree": 3, "disagree": 0}, "mean_difference": 0.39, "mean_absolute_difference_as_percent_of_the_mean_size": 4.6, "mean_absolute_difference_in_changes_between_members_as_percent_of_their_mean_size": 8.0}, "LDA against r²SCAN+rVV10": {"on_each_member's_sign": {"agree": 3, "disagree": 0}, "on_each_pair's_order": {"agree": 2, "disagree": 1}, "mean_difference": 8.29, "mean_absolute_difference_as_percent_of_the_mean_size": 96.9, "mean_absolute_difference_in_changes_between_members_as_percent_of_their_mean_size": 1296.3}}}, {"quantity": "the gap, in eV", "methods_and_checks": ["DFT in VASP at 0 K, in small ordered cells, from structures that the learned potential PET-MAD proposed. Each functional has its own relaxations, but for the hybrids and any G₀W₀, which are on the r²SCAN+rVV10 structures. Of the checks against measurements that bear on such cells, HSE06 passed 1 and missed none, as the members' records say. None was of a superlattice."], "members": [{"member": "(001)", "note": "The rock-salt cell ends in another form in the LDA than in r²SCAN+rVV10 and PBEsol, so their values are for different structures, in which some distances differ by about 0.9 Å or more, even at one volume. Its own record lists a doubt.", "r²SCAN+rVV10": 5.19, "PBEsol": 4.25, "LDA": 4.96, "HSE06": 6.2, "dielectric-dependent hybrid": 7.61}, {"member": "(110)", "r²SCAN+rVV10": 5.5, "PBEsol": 4.48, "LDA": 4.8, "HSE06": 6.48, "dielectric-dependent hybrid": 7.94}, {"member": "(111)", "note": "Its own record lists a doubt.", "r²SCAN+rVV10": 5.03, "PBEsol": 4.05, "LDA": 4.38, "HSE06": 6.03, "dielectric-dependent hybrid": 7.48}], "agreement": {"margin": 0.02, "all methods": {"on_each_member's_sign": {"agree": 3, "disagree": 0}, "on_each_pair's_order": {"agree": 2, "disagree": 1}}, "PBEsol against r²SCAN+rVV10": {"on_each_member's_sign": {"agree": 3, "disagree": 0}, "on_each_pair's_order": {"agree": 3, "disagree": 0}, "mean_difference": -0.98, "mean_absolute_difference_as_percent_of_the_mean_size": 18.7, "mean_absolute_difference_in_changes_between_members_as_percent_of_their_mean_size": 17.0}, "LDA against r²SCAN+rVV10": {"on_each_member's_sign": {"agree": 3, "disagree": 0}, "on_each_pair's_order": {"agree": 2, "disagree": 1}, "mean_difference": -0.527, "mean_absolute_difference_as_percent_of_the_mean_size": 10.1, "mean_absolute_difference_in_changes_between_members_as_percent_of_their_mean_size": 100.0}, "HSE06 against r²SCAN+rVV10": {"on_each_member's_sign": {"agree": 3, "disagree": 0}, "on_each_pair's_order": {"agree": 3, "disagree": 0}, "mean_difference": 0.997, "mean_absolute_difference_as_percent_of_the_mean_size": 19.0, "mean_absolute_difference_in_changes_between_members_as_percent_of_their_mean_size": 6.4}, "dielectric-dependent hybrid against r²SCAN+rVV10": {"on_each_member's_sign": {"agree": 3, "disagree": 0}, "on_each_pair's_order": {"agree": 3, "disagree": 0}, "mean_difference": 2.44, "mean_absolute_difference_as_percent_of_the_mean_size": 46.5, "mean_absolute_difference_in_changes_between_members_as_percent_of_their_mean_size": 6.4}}}]}